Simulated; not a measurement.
{"formula": "Hf4Fe2In3Sn2", "space_group": "P2/m", "property": "Bader charges", "method": {"name": "r²SCAN, with Bader's analysis of the density", "program": "our DFT code", "known_error": "In our tests on over 100 crystals, our DFT code's and VASP's mean charges of an element differed by 0.01 e in the median, and by about 0.3 e at most, in perchlorates, where our DFT code's match a calculation with all the electrons."}, "notes": ["Sites are numbered by element in the order of the structure's list, and are given only where an element's atoms differ by 0.05 e or more.", "A Bader charge is not an oxidation state: in a salt it's usually smaller, and in an alloy it also counts how the atoms share the space.", "Our own script averages the atoms' charges, and gives any maximum of the density on a bond between two like atoms of a non-metal or metalloid to those atoms.", "Electrons between the atoms, as in an electride, count as an atom's unless the density has a maximum there.", "The values leave out spin–orbit coupling.", "The remaining notes are on the crystal's structure and ground state.", "r²SCAN puts the magnetic metals Cr, Fe and Co too low in energy beside many of their compounds, so one that has been made can seem unstable, most of all where that element is among its competing phases.", "r²SCAN can give a metal moments that are too large, or that the real one lacks, and can choose the wrong order."], "values": {"mean_charges_e": {"Hf": 1.28, "Fe": -1.18, "In": -0.47, "Sn": -0.68}, "charges_of_unlike_sites_e": {"Hf1": 1.34, "Hf2": 1.23, "In1": -0.41, "In2": -0.5}, "mean_basin_volumes_Å3": {"Hf": 15.8, "Fe": 16.5, "In": 24.2, "Sn": 26.3}}, "structure": {"cell": {"a": 7.393, "b": 3.294, "c": 9.116, "beta": 94.1}, "sites": [["Hf", "2m", 0.2965, 0, 0.5671], ["Hf", "2m", 0.3099, 0, 0.1616], ["Fe", "2n", 0.423, 0.5, 0.3705], ["In", "1b", 0, 0.5, 0], ["In", "2n", 0.3529, 0.5, 0.8654], ["Sn", "2n", 0.0413, 0.5, 0.3322]], "relaxed_in": "r²SCAN", "starting_structure": "a calculated one, made by putting other elements into a structure from the Materials Project or the Crystallography Open Database and relaxing it with the learned potential PET-OMat"}, "ground_state": {"method": "r²SCAN", "program": "our DFT code", "energy_above_hull_meV_per_atom": 55, "magnetic_order": "antiferromagnetic"}, "run_times": {"this_property": ["Our DFT code, r²SCAN single point with Bader charges (22 atoms, 216 k-points, spin-polarised): 3.3 min on 16 vCPUs (Intel Xeon)."]}}